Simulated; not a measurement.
{"property": "capture of carriers at a defect's level", "host": "silicon", "formula": "Si", "space_group": "Fd-3m", "defect": "Mo on a site of Si", "symbol": "Mo_Si", "level": "(0/-1)", "series": ["Capture at the levels of Mo_Si in silicon", "Capture at the (0/-1) level of Mo_Si in silicon, alone and with a neighbouring defect", "Capture at the (0/-1) level of defects on a site of Si in silicon", "Capture at the (0/-1) level of Mo on a group-IV site, in several hosts"], "method": "Every value is calculated by DFT, and not measured, in our plane-wave PAW DFT code. Each is under its method's name: the screened hybrid HSE06; DD-r²SCAN, which is r²SCAN with a share of 1/ε∞ = 0.089 of unscreened exact exchange; the middle-range hybrid HISS; or plain r²SCAN, whose gap is too narrow. The cell has 216 sites, on r²SCAN's lattice, with a shifted 2×2×2 k-mesh and smooth cutoffs centred on 300 eV (HSE06 and HISS) and 450 eV (DD-r²SCAN and r²SCAN). Each charge's start came from a search of many sites, shapes and spins in r²SCAN and HSE06. HSE06 relaxed those starts. To find two states that a downhill path joins, one charge's structure is then given the other charge and relaxed. Each method relaxed both states at those spins, and followed each along the line through the minima, with closed shells kept unpolarised. Lower electronic states were searched for at both minima's structures, and not at the other points. The points take a looser SCF tolerance than the default, which moved a test's energy by under 0.2 meV. Where the carrier leaves its orbital on the defect, the difference of the two curves is extended as a straight line. Levels have Kumagai and Oba's correction (Phys. Rev. B 89, 195205), and count from that method's own band edges. Cross-sections follow Alkauskas, Yan and Van de Walle (Phys. Rev. B 90, 075202), on each method's anharmonic curves. All take HSE06's electron–phonon coupling with the bands within 26 meV of the edge, uncorrected for the cell's charge, and a point charge's Sommerfeld factor at HSE06's harmonic mean mass. That analysis is by our own code. There is no spin–orbit coupling, dispersion term, vibrational entropy or narrowing of the gap by vibrations.", "lab_check": {"result": "This kind missed most of the marks that were set before it was compared with measurements. Only its levels passed. The figures are HSE06's, mostly for Si, Ge and GaN, and no gate oxide or silicon nitride was checked.", "levels": "Passed in HSE06 and DD-r²SCAN, and missed in the other two. 55 of 57 were found, and missed by 0.13 eV on average (10% of the gap), and by up to 0.67. DD-r²SCAN's missed by 0.13, HISS's by 0.18 and r²SCAN's by 0.28. Differences within a host missed by 0.14 eV, which is 90% of their mean size, though those over 0.2 eV had the right sign in 93% of pairs. The only three in oxides (Ga₂O₃ and ZnO) were all about 0.4 eV too shallow (34 to 71% of their depth). HSE06's gaps of GaN and AlN are 8% too narrow, and the other hybrids' 5 to 16% too wide. Oxides' gaps may be further off.", "relaxation_energies": "Missed. 20 were too large by 0.17 eV on average (53% of the measured mean), as an offset and not a factor, and the other hybrids' were larger still. In GaN about 0.07 eV of that comes from how the measured ones are defined. Changes within a host were good to 28%, and those over 0.1 eV had the right sign in 96% of pairs. Ten phonon energies were 37% too low, largely as they leave out the ions beyond the cell.", "light": "Missed. All 16 energies were too low, by 0.45 eV on average (17%; DD-r²SCAN's missed by 12% and HISS's by 11%) and by up to 1.3 in ZnO, though changes over 0.2 eV within a host all had the right sign. Ten widths in GaN were within 11% on average, but their order was unreliable.", "cross_sections": "Missed badly. 30 of 44 got a value. The 16 that release under three times their relaxation energy were off by a median factor of 10, and by up to 10⁵. The other 14 were off by a median factor of about 6,000, and by up to 10¹⁰ or more, nearly all too low, as were all 7 at attractive centres.", "barriers": "Missed. The cross-sections' own had a value for only 11, which missed by 0.02 eV on average, or as much as their size. Of the 16 classical barriers on the curves, 8 were under 0.1 eV, and the rest were 0.12 to 2.3 eV. So a high barrier or a small cross-section here doesn't show that the real capture is slow."}, "known_error": "A random sample, of 69 levels of 25 defects, was repeated in HSE06 in a cell about twice as large, at one k-point. In gaps over 2 eV the levels moved by 0.3% of the gap on average, the relaxation energies by 1.5% of their mean and the barriers by 5% of theirs. In narrower gaps those were 1.3%, 7% and 27%, the last mostly in a few cases. Cross-sections typically moved under twofold, but at worst by over 10⁵ (in Ge). By the later, fuller set of those repeats, about one in nine distances between the minima, and one in seven Huang–Rhys factors, moved by 10% or more. Searching 26 crossings in all coordinates changed their barriers by about 20% of their mean, and lowered 5 by over 0.1 eV. In a small cell, VASP's HSE06 repeated 172 sums of the two relaxation energies to 0.3% of their mean in the wider gaps, and to 0.5% in the narrower. In one more it ended in another electronic state, and was 55% higher. A barrier that rests on an extended curve is rough. Searching 47 defects again, with three times the random moves, found a state that was over 0.1 eV lower at 5 of their 154 stable charges (3%), all in oxides.", "definitions": "Q is the mass-weighted distance along the straight line from the higher charge's minimum (x = 0) to the lower's (x = 1). A charge's relaxation energy is its energy at the other's structure above its own minimum. Its phonon energy is from the cell's curvature along Q about that minimum, and its Huang–Rhys factor counts the phonons in its relaxation. A barrier on the curves is the least classical energy at which the two states meet, with the carrier at its band's edge. Tunnelling or a crossing off the line can make a real activation energy far lower, and a repulsive centre's field adds to it. Marcus's is (released − λ)²/4λ, for the mean relaxation energy λ, where the two are within twofold. A capture is inverted if it releases more than the final charge's relaxation energy. Light's energies are vertical ones, between the level and that band's edge. They're given where they lie in the gap and both charges keep the carrier on the defect, and don't show that it glows. A width is at half height, for a Gaussian. It takes one vibration along the line for all those in the cell, and so is narrower than they would give wherever soft and stiff ones both take part. A cross-section is for direct capture by many phonons alone, into one final structure, and is the coefficient over √(3kT/m), with the density-of-states mass. It leaves out capture through excited or hydrogen-like states, other vibrations, Auger capture and light, so a real one can be far larger. The carrier is taken to be in its band, though many oxides trap holes by themselves. A host's atom between the sites, with an empty site beside it, has sometimes just swung aside by about 1 Å, with its bonds whole. A small v is a vacancy.", "notes_with_values_in_HSE06_unless_they_name_another_method": ["Some of these results are doubtful; see the notes after them."], "band_gap_eV": {"HSE06": 1.14, "DD-r²SCAN": 1.15, "HISS": 1.42, "r²SCAN": 0.77}, "level_above_valence_band_eV": {"HSE06": 1.11, "DD-r²SCAN": 1.11, "HISS": 1.45, "r²SCAN": 0.83}, "distance_between_the_minima_u½Å": {"HSE06": 0.66, "DD-r²SCAN": 0.64, "HISS": 0.64, "r²SCAN": 0.59}, "longest_move_of_an_atom_Å": {"HSE06": 0.04, "DD-r²SCAN": 0.04, "HISS": 0.04, "r²SCAN": 0.04}, "states": [{"charge": 0, "net_spin_μB": 2, "structure_in_HSE06": "One Mo lies on a 4-fold site of Si, with 4 Si at 2.45 Å.", "relaxation_energy_eV": {"HSE06": 0.06, "DD-r²SCAN": 0.06, "HISS": 0.06, "r²SCAN": 0.05}, "phonon_energy_meV": {"HSE06": 35, "DD-r²SCAN": 35, "HISS": 36, "r²SCAN": 34}, "Huang_Rhys_factor": {"HSE06": 1.8, "DD-r²SCAN": 1.7, "HISS": 1.8, "r²SCAN": 1.5}}, {"charge": -1, "net_spin_μB": 1, "structure_in_HSE06": "One Mo lies on a 4-fold site of Si, with 4 Si at 2.41 Å.", "relaxation_energy_eV": {"HSE06": 0.06, "DD-r²SCAN": 0.06, "HISS": 0.06, "r²SCAN": 0.05}, "phonon_energy_meV": {"HSE06": 35, "DD-r²SCAN": 36, "HISS": 37, "r²SCAN": 34}, "Huang_Rhys_factor": {"HSE06": 1.8, "DD-r²SCAN": 1.7, "HISS": 1.7, "r²SCAN": 1.4}}], "electron_capture": {"reaction": "Mo_Si(0) + e⁻ → Mo_Si(-1)", "centre": "neutral", "energy_released_eV": {"HSE06": 0.03, "DD-r²SCAN": 0.04, "HISS": -0.03, "r²SCAN": -0.06}, "barrier_on_the_curves_eV": {"HSE06": 0.01, "DD-r²SCAN": 0.0, "HISS": 0.03, "r²SCAN": 0.06}, "Marcus's_barrier_eV": {"HSE06": 0.01, "DD-r²SCAN": 0.0, "HISS": 0.03, "r²SCAN": 0.06}, "absorbed_light_that_frees_the_carrier_eV": {"HSE06": 0.09, "DD-r²SCAN": 0.1}, "direct_multiphonon_cross_section_at_300_K_cm²": {"HSE06": 1.3e-15, "DD-r²SCAN": 1.7e-15, "r²SCAN": 1.1e-17}, "its_range_among_the_hybrids_in_decades": 0.1, "in_HSE06": {"coupling_eV_per_u½Å": 0.021, "coupling_taken_at": "Mo_Si(-1)", "Sommerfeld_factor_at_300_K": 1.0, "coefficient_at_300_K_cm³_per_s": 2.7e-08, "cross_section_cm²": {"150 K": 2.2e-15, "450 K": 9e-16}, "its_activation_energy_near_300_K_eV": -0.02}}, "hole_capture": {"reaction": "Mo_Si(-1) + h⁺ → Mo_Si(0)", "centre": "attractive", "energy_released_eV": {"HSE06": 1.11, "DD-r²SCAN": 1.11, "HISS": 1.45, "r²SCAN": 0.83}, "barrier_on_the_curves_eV": {"HSE06": "over 2.5", "DD-r²SCAN": "over 2.5", "HISS": "over 2.5", "r²SCAN": "over 2.5"}, "Marcus's_barrier_eV": {"HSE06": "over 2.5", "DD-r²SCAN": "over 2.5", "HISS": "over 2.5", "r²SCAN": "over 2.5"}, "emitted_light_eV": {"HSE06": 1.05, "DD-r²SCAN": 1.05, "HISS": 1.38}, "its_width_at_0_K_eV": {"HSE06": 0.11, "DD-r²SCAN": 0.11, "HISS": 0.12}, "doubts_on_the_cross_section": "In HSE06 the capture releases over three times its relaxation energy, where one vibration gives far too little, and other routes usually take over. The coupling along the line is very weak, as it is where symmetry forbids it, so other vibrations, or a band just past the edge, may carry the capture. An attractive centre often captures much faster through its hydrogen-like states.", "direct_multiphonon_cross_section_at_300_K_cm²": {"HSE06": "under 1e-24", "DD-r²SCAN": "under 1e-24", "HISS": "under 1e-24", "r²SCAN": "under 1e-24"}, "in_HSE06": {"coupling_eV_per_u½Å": 0.0001, "coupling_taken_at": "Mo_Si(-1)", "Sommerfeld_factor_at_300_K": 6.9}}, "agreement_between_methods": {"the_level_lies": {"in the gap's upper half": "HSE06 and DD-r²SCAN", "outside the gap": "HISS and r²SCAN"}, "the_lower_barrier_on_the_curves_is": {"the electron's": "HSE06, DD-r²SCAN, HISS and r²SCAN"}, "the_electron's_capture_is": {"not inverted": "HSE06, DD-r²SCAN, HISS and r²SCAN"}, "the_hole's_capture_is": {"inverted": "HSE06, DD-r²SCAN, HISS and r²SCAN"}, "range_of_λ_among_the_hybrids_as_percent_of_its_mean": 8}, "atoms_in_HSE06": {"orbital_that_takes_the_carrier": "By Löwdin's projections at x = 0.5 and one k-point, which can make like atoms differ, it has 69% on Mo1 (mostly d), and 4% on the half of the atoms that is furthest from the defect.", "bonds_and_near_distances_that_change_most_Å_from_0_to_-1": ["Si4–Mo1 2.451 → 2.410", "Si2–Mo1 2.451 → 2.410", "Si3–Mo1 2.451 → 2.410", "Si1–Mo1 2.451 → 2.410", "Si6–Si4 2.352 → 2.345", "Si5–Si3 2.352 → 2.346"], "columns": "atom | place at x = 0, in Å from the defect's middle | move to x = 1, in Å | moments at x = 0 and 1, in μB", "nearest_atoms": ["Mo1 | 0.00 0.00 0.00 | 0.00 0.00 0.00 | 1.73 0.89", "Si1 | 1.42 -1.42 -1.42 | -0.02 0.02 0.03 | 0.02 0.02", "Si2 | 1.42 1.42 1.42 | -0.02 -0.02 -0.03 | 0.02 0.02", "Si3 | -1.42 -1.42 1.42 | 0.02 0.02 -0.03 | 0.02 0.02", "Si4 | -1.42 1.42 -1.42 | 0.02 -0.02 0.03 | 0.02 0.02", "Si5 | -2.74 -2.74 -0.01 | 0.01 0.01 0.00 | 0.01 0.01", "Si6 | -2.74 2.74 0.01 | 0.01 -0.01 0.00 | 0.01 0.01"]}, "curves_in_HSE06": {"columns": "x | Q in u½Å | the cell's energy in eV above its own minimum, of Mo_Si(0) | of Mo_Si(-1). Brackets mark a point that the curve leaves out, as one charge's electrons are changing their state there or before it, and a dash one that wasn't obtained.", "points": ["-7.07 | -4.66 | 2.571 | –", "-5.04 | -3.32 | 1.379 | –", "-3.20 | -2.11 | 0.583 | –", "-1.50 | -0.99 | 0.133 | (0.350)", "0.00 | 0.00 | 0.000 | 0.062", "0.25 | 0.16 | 0.004 | 0.035", "0.50 | 0.33 | 0.016 | 0.016", "0.75 | 0.49 | 0.035 | 0.004", "1.00 | 0.66 | 0.063 | 0.000", "2.47 | 1.63 | 0.402 | 0.147", "3.96 | 2.60 | 1.068 | 0.616", "5.40 | 3.55 | 2.057 | 1.416", "6.86 | 4.51 | 3.441 | 2.618"]}, "host_crystal": {"primitive_cell_Å": ["0.0000 2.7221 -2.7221", "-2.7221 -2.7221 0.0000", "0.0000 2.7221 2.7221"], "supercell_matrix": [[-3, -6, -3], [-3, 0, 3], [-3, 0, -3]], "nearest_image_Å": 16.3, "means_over_directions_in_HSE06": {"optical_permittivity": 11.22, "static_permittivity": 11.2}, "masses_of_one_band_and_valley_in_HSE06": {"electron": {"density_of_states": 0.32, "harmonic_mean": 0.26}, "hole": {"density_of_states": 0.57, "harmonic_mean": 0.22}}}, "notes_on_the_results": {"notes_with_values_in_HSE06_unless_they_name_another_method": ["In HISS and r²SCAN the level lies outside the gap, so one of the two charges would give up its carrier to a band."]}, "run_times": ["HSE06 relaxation and search for lower electronic states in our DFT code, 3 runs (216 atoms): 35 to 69 s each on one H100.", "HSE06 in our DFT code: both charges' relaxations, the points of both curves, and the searches for lower electronic states (216 atoms): 397 s on one H100.", "HSE06 relaxation of the perfect supercell, and band edges in the primitive cell, in our DFT code (216 atoms): 23 s on one H200.", "HSE06 electron–phonon couplings with the band edges in our DFT code (216 atoms): 224 s on one H100.", "DD-r²SCAN in our DFT code: both charges' relaxations, the points of both curves, and the searches for lower electronic states (216 atoms): 919 s on one H100.", "DD-r²SCAN relaxation of the perfect supercell, and band edges in the primitive cell, in our DFT code (216 atoms): 22 s on one H200.", "HISS in our DFT code: both charges' relaxations, the points of both curves, and the searches for lower electronic states (216 atoms): 530 s on one H100.", "HISS relaxation of the perfect supercell, and band edges in the primitive cell, in our DFT code (216 atoms): 29 s on one H100.", "r²SCAN in our DFT code: both charges' relaxations, the points of both curves, and the searches for lower electronic states (216 atoms): 6,174 s on 32 vCPUs (Intel Xeon).", "r²SCAN relaxation of the perfect supercell, and band edges in the primitive cell, in our DFT code (216 atoms): 46 s on 32 vCPUs (AMD EPYC)."]}